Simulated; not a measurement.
{"formula": "BaSrCuGa", "space_group": "R3m", "property": "one free layer's structure and bands, and the energy to peel it off the crystal", "method": {"name": "r²SCAN+rVV10", "program": "dft", "known_error": "In our tests its exfoliation energies lay within the wide scatter of measurements for three crystals and 35% under the one measurement for a fourth, and of gapless layers only graphene has been compared, whose work function it put 0.3 eV too low."}, "notes": ["Energies are for each Å² that the layer has in the crystal.", "The layer is polar, so its work functions are for its lower face and then its upper one, by the heights in its structure.", "The layer's values leave out spin–orbit coupling.", "The layer was relaxed with about 14 Å of vacuum between its images, keeping its symmetry, and wasn't tested for distortions or unstable vibrations. Its cell is converged to about 0.3% by its stress, with any steps made between relaxations in fixed cells.", "The space group and the ground state are the bulk crystal's, as are the sizes of the errors in the later notes, though their warnings about the method hold for the layer too."], "caution": "Some of these results are doubtful; see the notes after them.", "structure": {"free_layer": {"layer_group_in_its_standard_setting": "p3m1", "cell": {"a": 4.475, "b": 4.475, "gamma": 120.0}, "columns": ["element", "x", "y", "height_Å"], "atoms": [["Ba", 0.0, 0.0, -1.98], ["Sr", 0.0, 0.0, 1.98], ["Cu", 0.3333, 0.6667, 0.108], ["Ga", 0.6667, 0.3333, 0.098]], "relaxed_in": "r²SCAN+rVV10"}, "bulk_crystal": {"cell": {"a": 4.406, "c": 24.833}, "sites": [["Ba", "3a", 0, 0, 0], ["Sr", "3a", 0, 0, 0.1689], ["Cu", "3a", 0, 0, 0.4221], ["Ga", "3a", 0, 0, 0.7552]], "relaxed_in": "r²SCAN+rVV10", "starting_structure": "a calculated one from the Alexandria database"}}, "values": {"exfoliation_energy_meV_per_Å2": 32.5, "exfoliation_energy_meV_per_atom": 136, "layer_band_gap_eV": 0.0, "layer_states_at_fermi_level_per_eV_per_atom": 0.27, "layer_band_overlap_eV": 0.2, "layer_work_function_eV": [2.5, 2.53], "layer_step_in_vacuum_level_eV": 0.03, "layer_magnetic_order": "none", "layer_thickness_between_outermost_nuclei_Å": 3.96, "layer_strain_when_freed_percent": 1.6, "layer_spacing_in_the_crystal_Å": 8.28, "shortest_contact_between_layers_Å": 4.81}, "ground_state": {"method": "r²SCAN+rVV10", "program": "dft", "energy_above_hull_meV_per_atom": 33, "magnetic_order": "ferromagnetic", "kind_of_order_is_decided_in_this_method": false}, "notes_on_the_results": {"notes": ["Those differ slightly, which adds to the error of any difference between the runs, and can by itself fail a check.", "The layer's bands overlap only slightly, and the method makes gaps too narrow, so the real layer may have one.", "The crystal's moments died in the free layer, and its values are without them. A run can lose moments even where they would lower its energy, so the layer may still be magnetic.", "The shortest contact between the crystal's layers is Ba–Sr, which may be partly a chemical bond, unlike those in the van der Waals crystals of our tests.", "The remaining notes are on the crystal's structure and ground state.", "The magnetic order is undecided, since no order with opposed spins was tried. DFT often gives a metal weak moments that the real one lacks, so this one's may not be real."]}, "run_times": {"this_property": ["r²SCAN+rVV10 single point, 7 runs (4 atoms, 1,352 k-points, spin-polarised): 51 s to 1.7 min each on 16 vCPUs (AMD EPYC), summing to 8.2 min.", "r²SCAN+rVV10 single point, 5 runs (4 atoms, 169 k-points, cell with vacuum): from 27 s to 1.9 min (spin-polarised) on 4 vCPUs (AMD EPYC), summing to 6.4 min.", "r²SCAN+rVV10 relaxation in a fixed cell, 3 runs (4 atoms, 169 k-points, spin-polarised, cell with vacuum): from 61 s (3 steps) to 90 s (4 steps) on 16 vCPUs (AMD EPYC), summing to 4.0 min.", "r²SCAN+rVV10 single point with band energies, 2 runs (4 atoms, 169 k-points, cell with vacuum): 11 s (bands at 111 k-points) and 34 s (bands at 313 k-points) on 16 vCPUs (AMD EPYC).", "r²SCAN+rVV10 single point with band energies, 2 runs (4 atoms, 169 k-points, cell with vacuum): 27 s (bands at 23 k-points) and 28 s (bands at 21 k-points) on 4 vCPUs (AMD EPYC).", "Together these used 3.9 vCPU-hours."]}}